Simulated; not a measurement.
{"material": "amorphous SiO₂/largely crystalline HfO₂ with an oxide layer of 50% Be and 50% Mg", "family": "dipole layers between amorphous silica and largely crystalline hafnia", "design": {"dopant": "Mg", "codopant": "Be", "share": 50}, "added_cations_1e14_per_cm2": {"Be": 3.63, "Mg": 3.63}, "method": "Learned potentials made this structure. NEP89 quenched the two films, and PET-MAD relaxed them, and then, with every mass set to 25 u, melted the middle of the stack at 5000 K, held it at 3200 K for 4.5 ps, cooled it to 1400 K in 9 ps and then to 100 K, and relaxed it. r²SCAN at 500 eV (PAW, Γ point, dipole correction) then relaxed it for up to 12 steps, towards 0.12 eV/Å. Atoms tagged 0 stayed where the potentials put them, and those tagged 2 moved as one body. The undoped stacks' and crystalline oxides' values were calculated beforehand in the DFT code, with the same PAW files. A threshold shift is the vacuum step of a blank, which is the same stack with a layer of HfO₂, less this stack's.", "check_against_measurements": "This method missed its check: for six elements, differences between mean shifts were 0.32 V off, where 0.25 was allowed and predicting no change gives 0.44. That supports a large change's direction, and not its size. The other quantities are unchecked. No measured shift was compared for Be.", "limits": "There is no silicon channel, gate metal or fixed charge, and the layer was put at the interface by hand. The potentials have no explicit long-range electrostatics. PET-MAD's energies favour large dipoles more than r²SCAN's do, so it probably exaggerates differences between layers. The slab's free faces can set its gap. The melt's height is fixed by an assumed volume for each oxide, which the added thickness mostly repeats.", "note": "This is one small glass. Its step scatters from glass to glass by 0.6 to 1.2 V, depending on the layer, so only the mean of many is a prediction. A state's shares are as the DFT code divides it among the atoms, and another division would give other shares.", "zero_of_the_shifts": "The blank only adds HfO₂ to HfO₂, which should shift nothing, yet its vacuum step lies 0.26 ± 0.05 V from that of the stack with no layer, for an unknown cause. So the zero of these shifts is unsure by about that much, and those from the blank were mostly more negative than the measured ones. This layer's mean shift is negative from the blank and positive from the stack with no layer, so the calculation doesn't show which way it moves a threshold.", "threshold_shift_of_all_cells_V": {"mean": -0.134, "standard_error": 0.073, "cells": 125, "mean_from_the_stack_with_no_layer": 0.137}, "r2SCAN": {"vacuum_step_hafnia_less_silica_eV": -2.672, "slab_gap_eV": 3.064, "highest_filled_state_shares": {"O": 0.95, "Si": 0.04, "Hf": 0.0, "Mg": 0.02, "Be": 0.0}, "lowest_empty_state_shares": {"O": 0.39, "Si": 0.0, "Hf": 0.6, "Mg": 0.0, "Be": 0.0}, "threshold_shift_V": 1.396, "largest_force_left_eV_per_angstrom": 0.107, "dopants": {"Be": {"effective_coordination_number": 3.19, "oxygen_bond_angstrom": 1.546, "share_of_its_oxygens_on_Si": 0.77, "share_of_its_oxygens_on_Hf": 0.54}, "Mg": {"effective_coordination_number": 3.76, "oxygen_bond_angstrom": 1.994, "share_of_its_oxygens_on_Si": 0.81, "share_of_its_oxygens_on_Hf": 0.5}}, "Si_O_Si_bridges": 35, "oxygens_on_one_Si": 27, "O_O_bonds": 0}, "structure_from_the_learned_potentials": {"cell_angstrom": [10.5, 10.5, 28.0], "elements": "O O O O O O Si O Si Si Si O O O O O Si Si Si O O O O O O Si Si Si O O O Si O O O O Si O O O O Si O O O O Si Si O O Si Si O O Si O O O O O Si Si Si Si O O O Si O O O Si O O Hf O O Hf Hf Hf O O O Hf O O O O Hf O O O Hf O O Hf O O O O Hf O Hf O O Hf O O O O O O Hf Hf Hf O Hf Hf O O O Hf Hf O Hf O O O Hf O Hf O O O O O O O O Hf Hf O O Hf Mg Mg O Be O O O Mg Be O Be O Be Mg O O", "tags": "0100011001001011101011011001110111101000011011110111000011000001101010102222111211211221221221212221112212222111221111111222111212112121212222111111111111111111", "positions_angstrom": [[2.609, 7.785, 8.377], [8.701, 5.054, 16.233], [5.663, 5.964, 8.594], [4.306, 8.141, 6.429], [8.296, 1.01, 6.266], [6.503, 10.117, 10.535], [5.794, 1.281, 13.63], [8.242, 5.737, 7.589], [5.286, 4.387, 8.528], [10.442, 3.342, 13.94], [10.488, 8.053, 6.543], [6.395, 3.799, 7.519], [3.426, 4.388, 14.267], [2.153, 3.563, 5.809], [5.554, 3.772, 10.015], [1.252, 9.797, 9.534], [3.862, 4.763, 12.732], [8.825, 5.439, 6.103], [1.295, 8.176, 9.24], [3.838, 4.085, 7.866], [4.641, 1.366, 10.159], [2.917, 5.904, 12.096], [0.274, 1.742, 6.099], [7.251, 6.804, 14.598], [3.789, 3.399, 11.845], [6.728, 1.001, 6.596], [0.624, 3.317, 6.343], [3.868, 0.794, 17.828], [7.756, 6.764, 9.916], [9.806, 0.428, 10.902], [6.477, 1.127, 8.224], [5.625, 0.311, 9.36], [1.351, 2.483, 13.848], [6.936, 1.445, 14.864], [6.037, 2.246, 12.306], [6.797, 8.0, 7.613], [0.423, 3.578, 9.504], [1.538, 8.068, 6.025], [9.853, 0.628, 8.293], [2.889, 5.972, 6.354], [6.051, 10.086, 6.172], [0.833, 9.223, 14.07], [0.998, 2.005, 9.953], [4.785, 4.361, 5.449], [1.966, 9.092, 16.85], [1.323, 4.619, 10.327], [5.012, 2.659, 11.067], [0.238, 0.571, 9.604], [9.567, 6.902, 5.805], [9.384, 3.698, 9.846], [5.824, 9.302, 11.805], [8.096, 7.323, 11.416], [9.976, 4.324, 5.773], [4.895, 9.647, 8.493], [7.15, 6.618, 8.406], [6.222, 2.207, 5.612], [2.381, 8.679, 14.189], [1.461, 7.375, 10.63], [7.487, 4.775, 5.34], [0.604, 3.731, 7.897], [3.409, 4.463, 6.332], [5.507, 8.925, 7.175], [6.265, 3.812, 5.898], [5.768, 6.311, 14.168], [4.318, 8.959, 11.526], [0.049, 7.833, 8.195], [8.585, 6.064, 12.404], [2.859, 7.511, 6.793], [9.268, 8.367, 11.386], [9.984, 9.557, 6.194], [4.381, 1.652, 14.345], [9.77, 0.587, 6.686], [8.747, 3.558, 20.646], [1.754, 8.809, 20.653], [6.998, 10.223, 21.131], [3.498, 1.163, 22.66], [0.317, 4.34, 18.72], [1.875, 8.294, 18.663], [2.007, 5.232, 17.589], [5.249, 2.31, 22.234], [3.55, 10.068, 18.984], [8.668, 7.489, 16.833], [3.503, 8.854, 22.611], [5.276, 8.553, 18.502], [10.495, 4.94, 14.066], [1.751, 6.087, 20.843], [7.0, 6.414, 22.656], [0.154, 1.765, 17.891], [6.999, 4.973, 21.13], [1.75, 3.559, 20.649], [4.629, 7.476, 14.129], [5.252, 3.556, 20.647], [3.499, 10.222, 21.135], [6.989, 7.418, 18.756], [8.749, 8.807, 20.65], [3.643, 8.163, 15.789], [0.001, 6.413, 22.658], [5.248, 0.836, 20.846], [7.0, 1.164, 22.656], [4.808, 10.017, 16.923], [9.22, 6.388, 14.543], [0.881, 6.771, 18.064], [8.748, 2.31, 22.231], [3.501, 3.605, 22.605], [0.679, 9.909, 12.612], [1.752, 7.558, 22.236], [1.75, 0.837, 20.845], [10.499, 1.165, 22.658], [3.501, 6.412, 22.656], [3.635, 7.444, 18.545], [7.975, 2.324, 16.985], [0.441, 10.457, 15.043], [10.5, 10.224, 21.134], [3.5, 4.973, 21.13], [6.945, 0.629, 16.966], [5.377, 1.697, 17.705], [9.791, 3.547, 17.164], [0.411, 0.058, 16.965], [3.028, 6.296, 16.123], [3.786, 3.843, 16.688], [2.686, 1.107, 16.662], [5.25, 7.559, 22.232], [1.75, 2.31, 22.234], [10.499, 8.855, 22.609], [7.017, 6.214, 16.958], [6.961, 10.03, 18.773], [1.184, 3.824, 16.349], [8.749, 0.834, 20.843], [8.614, 8.676, 18.383], [5.248, 8.807, 20.647], [2.855, 2.589, 15.228], [6.462, 4.754, 18.306], [5.25, 6.085, 20.841], [5.521, 7.66, 16.682], [6.997, 8.856, 22.606], [5.566, 5.353, 15.514], [7.0, 3.607, 22.608], [3.361, 4.802, 19.04], [10.497, 3.606, 22.605], [10.499, 4.974, 21.131], [8.75, 7.559, 22.235], [8.75, 6.086, 20.844], [0.06, 9.515, 18.812], [4.86, 3.566, 18.464], [0.505, 1.457, 12.133], [8.941, 4.342, 11.513], [6.746, 7.971, 12.068], [4.031, 5.046, 15.642], [5.41, 5.347, 12.886], [10.336, 7.964, 14.334], [8.801, 10.196, 16.967], [1.505, 2.514, 19.068], [1.842, 5.893, 10.902], [9.717, 2.914, 12.576], [8.092, 2.332, 15.406], [5.969, 10.257, 13.157], [10.006, 9.595, 11.633], [3.14, 7.863, 12.456], [3.368, 2.059, 18.854], [9.544, 2.698, 15.157]]}, "structure_after_r2SCAN": {"cell_angstrom": [10.5, 10.5, 28.0], "elements": "O O O O O O Si O Si Si Si O O O O O Si Si Si O O O O O O Si Si Si O O O Si O O O O Si O O O O Si O O O O Si Si O O Si Si O O Si O O O O O Si Si Si Si O O O Si O O O Si O O Hf O O Hf Hf Hf O O O Hf O O O O Hf O O O Hf O O Hf O O O O Hf O Hf O O Hf O O O O O O Hf Hf Hf O Hf Hf O O O Hf Hf O Hf O O O Hf O Hf O O O O O O O O Hf Hf O O Hf Mg Mg O Be O O O Mg Be O Be O Be Mg O O", "tags": "0100011001001011101011011001110111101000011011110111000011000001101010102222111211211221221221212221112212222111221111111222111212112121212222111111111111111111", "positions_angstrom": [[2.609, 7.785, 8.377], [8.249, 4.956, 16.172], [5.663, 5.964, 8.594], [4.306, 8.141, 6.429], [8.296, 1.01, 6.266], [6.347, 10.152, 10.581], [5.413, 1.208, 13.545], [8.242, 5.737, 7.589], [5.286, 4.387, 8.528], [10.024, 3.351, 13.87], [10.488, 8.053, 6.543], [6.395, 3.799, 7.519], [3.092, 4.274, 14.115], [2.153, 3.563, 5.809], [5.528, 3.777, 10.027], [1.235, 9.832, 9.534], [3.571, 4.71, 12.609], [8.825, 5.439, 6.103], [1.288, 8.22, 9.212], [3.838, 4.085, 7.866], [4.516, 1.396, 10.026], [2.646, 5.891, 12.046], [0.274, 1.742, 6.099], [6.884, 6.747, 14.532], [3.539, 3.399, 11.648], [6.728, 1.001, 6.596], [0.624, 3.317, 6.343], [3.434, 0.703, 17.686], [7.721, 6.7, 9.929], [9.622, 0.398, 10.796], [6.477, 1.127, 8.224], [5.574, 0.342, 9.334], [0.925, 2.474, 13.764], [6.514, 1.409, 14.796], [5.731, 2.201, 12.28], [6.797, 8.0, 7.613], [0.235, 3.575, 9.47], [1.538, 8.068, 6.025], [9.853, 0.628, 8.293], [2.889, 5.972, 6.354], [6.051, 10.086, 6.172], [0.504, 9.196, 13.966], [0.852, 2.04, 10.016], [4.785, 4.361, 5.449], [1.502, 9.026, 16.691], [0.989, 4.679, 10.349], [4.826, 2.664, 10.98], [0.189, 0.58, 9.611], [9.567, 6.902, 5.805], [9.171, 3.609, 9.698], [5.562, 9.267, 11.736], [7.866, 7.302, 11.44], [9.976, 4.324, 5.773], [4.895, 9.647, 8.493], [7.15, 6.618, 8.406], [6.222, 2.207, 5.612], [2.049, 8.646, 14.069], [1.351, 7.44, 10.623], [7.487, 4.775, 5.34], [0.604, 3.731, 7.897], [3.409, 4.463, 6.332], [5.507, 8.925, 7.175], [6.265, 3.812, 5.898], [5.417, 6.256, 14.073], [4.068, 8.946, 11.391], [0.049, 7.833, 8.195], [8.304, 6.027, 12.41], [2.859, 7.511, 6.793], [9.0, 8.376, 11.493], [9.984, 9.557, 6.194], [3.966, 1.542, 14.204], [9.77, 0.587, 6.686], [8.272, 3.439, 20.472], [1.279, 8.69, 20.479], [6.523, 10.104, 20.957], [3.023, 1.044, 22.486], [-0.157, 4.295, 18.614], [1.418, 8.209, 18.478], [1.594, 5.166, 17.411], [4.774, 2.191, 22.06], [3.094, 9.97, 18.824], [8.282, 7.389, 16.698], [3.028, 8.735, 22.437], [4.838, 8.469, 18.338], [10.147, 4.927, 14.136], [1.276, 5.968, 20.669], [6.525, 6.295, 22.481], [-0.304, 1.665, 17.772], [6.524, 4.854, 20.956], [1.275, 3.44, 20.475], [4.281, 7.418, 14.02], [4.777, 3.437, 20.473], [3.024, 10.103, 20.961], [6.56, 7.336, 18.613], [8.274, 8.688, 20.475], [3.248, 8.07, 15.651], [-0.474, 6.294, 22.484], [4.773, 0.716, 20.672], [6.525, 1.045, 22.482], [4.358, 9.927, 16.772], [8.867, 6.387, 14.533], [0.441, 6.689, 17.859], [8.273, 2.192, 22.057], [3.026, 3.486, 22.431], [0.442, 9.898, 12.519], [1.277, 7.439, 22.061], [1.275, 0.718, 20.671], [10.024, 1.046, 22.484], [3.026, 6.293, 22.482], [3.181, 7.368, 18.32], [7.542, 2.245, 16.908], [0.062, 10.45, 14.902], [10.024, 10.105, 20.96], [3.025, 4.854, 20.955], [6.515, 0.558, 16.818], [4.947, 1.592, 17.592], [9.348, 3.465, 17.078], [-0.048, -0.021, 16.816], [2.627, 6.185, 15.946], [3.398, 3.751, 16.53], [2.267, 1.039, 16.525], [4.775, 7.44, 22.057], [1.275, 2.191, 22.059], [10.024, 8.736, 22.435], [6.602, 6.114, 16.851], [6.507, 9.939, 18.627], [0.788, 3.688, 16.299], [8.274, 0.715, 20.669], [8.17, 8.59, 18.229], [4.773, 8.688, 20.472], [2.46, 2.507, 15.092], [6.027, 4.671, 18.234], [4.775, 5.966, 20.667], [5.126, 7.586, 16.547], [6.522, 8.737, 22.432], [5.175, 5.282, 15.409], [6.525, 3.488, 22.433], [2.907, 4.691, 18.875], [10.022, 3.487, 22.43], [10.024, 4.855, 20.957], [8.275, 7.44, 22.06], [8.275, 5.967, 20.67], [-0.398, 9.422, 18.668], [4.427, 3.465, 18.307], [0.152, 1.507, 12.08], [8.604, 4.37, 11.295], [6.454, 7.911, 11.981], [3.64, 4.955, 15.488], [5.116, 5.276, 12.798], [10.008, 7.951, 14.277], [8.349, 10.099, 16.805], [1.086, 2.454, 18.861], [1.58, 5.92, 10.887], [9.333, 2.993, 12.473], [7.662, 2.3, 15.326], [5.636, 10.175, 13.127], [9.78, 9.593, 11.554], [2.79, 7.894, 12.256], [2.938, 1.962, 18.722], [9.108, 2.655, 15.049]]}, "run_times": ["melt and quench of 2 cells with the learned potential PET-MAD, 64 runs (160 atoms): 2,148 to 7,943 s each on 4 vCPUs (AMD EPYC, Intel Xeon).", "r²SCAN relaxation, 126 runs (160 atoms): 101 to 791 s each on 16 vCPUs (AMD EPYC, Intel Xeon).", "HSE06 single point, 4 runs (160 atoms): 426 to 880 s each on 16 vCPUs (AMD EPYC, Intel Xeon)."]}